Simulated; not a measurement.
{"formula": "Ca2CuSi", "space_group": "R3m", "property": "optical response and colour of a metal", "method": {"name": "r²SCAN+rVV10", "program": "dft", "known_error": "In our tests on 21 metals, its reflectance near 633 nm missed the measured one by 4 percentage points in the median, but by 19 to 28 in copper, TiN and AuAl₂, and in an earlier test by 38 in VN."}, "notes": ["The spectrum is that of independent particles, without local fields or spin–orbit coupling. The free electrons' damping isn't calculated, but taken as 0.1 eV. The transitions between bands are smeared by 0.1 eV, and their lifetimes, which would smooth peaks and dips, are left out.", "A reflectance is a flat surface's at normal incidence, and the colour is that of its mirror reflection in daylight. They and ε are means over polarisations. The film is free-standing and has that mean ε, and the sunlight is AM1.5G. The sphere is far smaller than the wavelength, and a value for a range is a mean over photon energy. The dip is the lowest clear local minimum from 390 to 750 nm, and its place is only rough.", "r²SCAN+rVV10 puts the filled d bands of Cu too high, so any transitions from them begin too low, in a true metal by some tenths of an eV. These are the figures of the magnetic order that is given, and can change much with that order. The plasma energy and colour can be far off if the moments are false. Local fields would change ε most for light polarised perpendicular to its layers.", "The lowest plasmon is taken as the first energy at which ε₁ rises through zero with an ε₂ under 2, or under 5 if that zero is sharp. The strongest peak of energy loss can lie far higher. Over 8 eV ε₁ often grazes zero, so the plasmon can be many eV wide, and another zero could have counted. Its energy hasn't been tested against measurement."], "caution": "The crystal's structure or ground state is in some doubt; see the notes after the results.", "structure": {"cell": {"a": 4.081, "c": 22.419}, "sites": [["Ca", "3a", 0, 0, 0], ["Ca", "3a", 0, 0, 0.173], ["Cu", "3a", 0, 0, 0.4196], ["Si", "3a", 0, 0, 0.7536]], "relaxed_in": "r²SCAN+rVV10", "starting_structure": "a calculated one from the Alexandria database"}, "values": {"unscreened_plasma_energy_of_free_electrons_eV": 3.52, "least_unscreened_plasma_energy_over_polarisations_eV": 2.11, "polarisation_of_plasmon_and_onset": "across c", "lowest_plasmon_eV": 11.34, "interband_onset_eV": null, "reflectance_percent": {"450 nm": 42, "550 nm": 49, "633 nm": 44, "650 nm": 45}, "permittivity_at_633_nm": {"ε1": -1.6, "ε2": 6.8}, "dip_in_reflectance": {"wavelength_nm": 480, "reflectance_percent": 38}, "interband_ε2": {"0.5 eV": 25, "0.75 eV": 31, "1 eV": 36, "1.25 eV": 19, "1.5 eV": 11, "2 eV": 7.1, "3 eV": 4.0, "5 eV": 5.6}, "plasmonic_quality_−ε1/ε2_at_633_nm": 0.23, "colour_CIELAB": {"L*": 74, "a*": -4, "b*": 5, "C*": 7}, "sunlight_absorbed_by_an_opaque_piece_percent": 43, "daylight_through_a_10_nm_film_percent": 45, "width_of_hyperbolic_range_eV": 0.0, "absorption_of_a_small_sphere_in_water_um2_per_um3": {"400 to 700 nm": 35, "700 to 1350 nm": 8.3}, "mean_interband_ε2_from_800_to_2500_nm": 26}, "ground_state": {"method": "r²SCAN+rVV10", "program": "dft", "energy_above_hull_meV_per_atom": 50, "magnetic_order": "ferromagnetic", "kind_of_order_is_decided_in_this_method": false}, "notes_on_the_results": {"notes": ["The free electrons' plasma energy is 3.52 eV (4.0 across c and 2.1 along c). The plasmon is given for light polarised across c, where the crystal conducts best. That polarisation's ε₁ first rises through zero at 1.95 eV, but with an ε₂ of 7.0 that is too damped to count as a plasmon. The lowest zero that is sharp, or has little loss, is the plasmon at 11.34 eV.", "Up to 8 eV, the mean ε₂ of the transitions between bands has local peaks of 36 at 0.9 eV, 9.5 at 2.2 eV and 5.6 at 5.4 eV. For light polarised across c, the ε₂ of the transitions between bands is already over 1 at 0.3 eV, the lowest energy that is looked at, so no onset is given. A clear window, in which it stays under 1 just above the plasmon, is looked for only where the plasmon lies under 5 eV.", "At 633 nm, by axis, ε is 0.21 + 7.2i across c and −5.2 + 6.0i along c. Depending on the polarisation, it reflects 36% across c and 58% along c, a contrast of 22 points.", "Between 0.5 and 5 eV, a small sphere of it in water absorbs with its most prominent peak at 3.56 eV, where its cross-section for each volume is 72 μm² per μm³ and ε is −1.6 + 2.8i for the polarisation that absorbs most. The sphere's plasmon needs ε₁ near −3.5 and a small ε₂.", "From 2.54 eV to 3.87 eV, ε₁ is negative for one polarisation and positive for another, and that is the widest of several such stretches. But to count as hyperbolic it has to be larger in size than ε₂ in both, and no such range is 0.05 eV wide. Within that stretch it comes nearest at 3.07 eV, where ε is −4.0 + 4.1i across c and 2.5 + 2.5i along c.", "The remaining notes are on the crystal's structure and ground state.", "The magnetic order is undecided, since a rougher run with opposed spins, which are slight within the atomic spheres, ended near or below parallel spins and wasn't followed up. DFT often gives a metal weak moments that the real one lacks, so this one's may not be real."]}, "run_times": {"this_property": ["r²SCAN+rVV10 single point with independent-particle optics (4 atoms, 2,048 k-points, 41 empty bands, k·p interpolation between the k-points, spin-polarised): 4.7 min on 16 vCPUs (AMD EPYC)."]}}